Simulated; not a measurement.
{"series": "Core levels of the products of the adsorption of SiMeCl3 on monoclinic HfO₂(-111)", "what_changes": "how the surface is ended", "about": "These values are gathered from the members' own records, and the series may have further members that aren't given here. A pair of members is compared in the methods that have both. The methods disagree on it if two put it in opposite orders, each by more than any stated margin, and it's otherwise too close to tell if one is within that margin. Signs are counted likewise. A percentage is null where the mean size is within the margin. Agreement between methods doesn't show that they're right.", "quantities": [{"quantity": "Si 2p3/2 binding energy from the clean face's vacuum level, in eV", "methods_and_checks": ["Plane-wave PAW DFT in VASP 6.6.1, as the difference of total energies with and without a core hole, corrected on a surface for the hole's periodic images. Each functional takes the same structure, which r²SCAN+rVV10 in our DFT code relaxed, mostly from a learned potential's proposal. Each element's binding energies are tied to one measured line, so the functionals' agreement on their size shows little, and it's their changes between members that test them. The runs have a frozen core, and on our test molecules r²SCAN's 2p shifts of Al, Si, P and S were on average 6 to 7% larger than all-electron PySCF's, by up to 0.6 eV, and some metals' were off by as large a share or more. A small shift whose initial- and final-state parts nearly cancel can be off by a larger one. A member with unlike atoms of an element gives the sort that its note names. Unless the quantity names an element, that atom can be of another element from one member to the next, as the one that binds comes first. Outside metals each face has its own zero, its vacuum level, so a change of binding energy between faces includes that of their potentials, and spectra wouldn't show it as it stands. Members can differ in their site and coverage, and their own records have the known errors."], "members": [{"member": "bare monoclinic HfO₂(-111)", "note": "2p3/2 of Si in CH3Cl2Si, bonded to C and 2 Cl, and to O of the surface; its sort is unchecked against measurements", "r²SCAN": 108.26, "HSE06": 108.36, "PBEsol": 108.09}, {"member": "hydroxylated monoclinic HfO₂(-111), with 2.3 terminal OH and 2.3 bridging OH per nm²", "note": "2p3/2 of Si in CH3Cl2Si, bonded to C and 2 Cl, and to O of the surface; its sort is unchecked against measurements", "r²SCAN": 107.52, "HSE06": 107.6, "PBEsol": 107.37}], "agreement": {"margin": 0.1, "all methods": {"on_each_member's_sign": {"agree": 2, "disagree": 0}, "on_each_pair's_order": {"agree": 1, "disagree": 0}}, "HSE06 against r²SCAN": {"on_each_member's_sign": {"agree": 2, "disagree": 0}, "on_each_pair's_order": {"agree": 1, "disagree": 0}, "mean_difference": 0.09, "mean_absolute_difference_as_percent_of_the_mean_size": 0.1, "mean_absolute_difference_in_changes_between_members_as_percent_of_their_mean_size": 2.7}, "PBEsol against r²SCAN": {"on_each_member's_sign": {"agree": 2, "disagree": 0}, "on_each_pair's_order": {"agree": 1, "disagree": 0}, "mean_difference": -0.16, "mean_absolute_difference_as_percent_of_the_mean_size": 0.1, "mean_absolute_difference_in_changes_between_members_as_percent_of_their_mean_size": 2.7}}}, {"quantity": "shift from free SiMeCl3's Si bonded to C and 3 Cl, in eV", "methods_and_checks": ["Plane-wave PAW DFT in VASP 6.6.1, as the difference of total energies with and without a core hole, corrected on a surface for the hole's periodic images. Each functional takes the same structure, which r²SCAN+rVV10 in our DFT code relaxed, mostly from a learned potential's proposal. Each element's binding energies are tied to one measured line, so the functionals' agreement on their size shows little, and it's their changes between members that test them. The runs have a frozen core, and on our test molecules r²SCAN's 2p shifts of Al, Si, P and S were on average 6 to 7% larger than all-electron PySCF's, by up to 0.6 eV, and some metals' were off by as large a share or more. A small shift whose initial- and final-state parts nearly cancel can be off by a larger one. A member with unlike atoms of an element gives the sort that its note names. Unless the quantity names an element, that atom can be of another element from one member to the next, as the one that binds comes first. Outside metals each face has its own zero, its vacuum level, so a change of binding energy between faces includes that of their potentials, and spectra wouldn't show it as it stands. Members can differ in their site and coverage, and their own records have the known errors."], "members": [{"member": "bare monoclinic HfO₂(-111)", "note": "2p3/2 of Si in CH3Cl2Si, bonded to C and 2 Cl, and to O of the surface; counted from free SiMeCl3's Si bonded to C and 3 Cl; its sort is unchecked against measurements", "r²SCAN": -0.89, "HSE06": -0.86, "PBEsol": -0.92}, {"member": "hydroxylated monoclinic HfO₂(-111), with 2.3 terminal OH and 2.3 bridging OH per nm²", "note": "2p3/2 of Si in CH3Cl2Si, bonded to C and 2 Cl, and to O of the surface; counted from free SiMeCl3's Si bonded to C and 3 Cl; its sort is unchecked against measurements", "r²SCAN": -1.63, "HSE06": -1.62, "PBEsol": -1.64}], "agreement": {"margin": 0.1, "all methods": {"on_each_member's_sign": {"agree": 2, "disagree": 0}, "on_each_pair's_order": {"agree": 1, "disagree": 0}}, "HSE06 against r²SCAN": {"on_each_member's_sign": {"agree": 2, "disagree": 0}, "on_each_pair's_order": {"agree": 1, "disagree": 0}, "mean_difference": 0.02, "mean_absolute_difference_as_percent_of_the_mean_size": 1.6, "mean_absolute_difference_in_changes_between_members_as_percent_of_their_mean_size": 2.7}, "PBEsol against r²SCAN": {"on_each_member's_sign": {"agree": 2, "disagree": 0}, "on_each_pair's_order": {"agree": 1, "disagree": 0}, "mean_difference": -0.02, "mean_absolute_difference_as_percent_of_the_mean_size": 1.6, "mean_absolute_difference_in_changes_between_members_as_percent_of_their_mean_size": 2.7}}}, {"quantity": "Cl 2p3/2 binding energy from the clean face's vacuum level, in eV", "methods_and_checks": ["Plane-wave PAW DFT in VASP 6.6.1, as the difference of total energies with and without a core hole, corrected on a surface for the hole's periodic images. Each functional takes the same structure, which r²SCAN+rVV10 in our DFT code relaxed, mostly from a learned potential's proposal. Each element's binding energies are tied to one measured line, so the functionals' agreement on their size shows little, and it's their changes between members that test them. The runs have a frozen core, and on our test molecules r²SCAN's 2p shifts of Al, Si, P and S were on average 6 to 7% larger than all-electron PySCF's, by up to 0.6 eV, and some metals' were off by as large a share or more. A small shift whose initial- and final-state parts nearly cancel can be off by a larger one. A member with unlike atoms of an element gives the sort that its note names. Unless the quantity names an element, that atom can be of another element from one member to the next, as the one that binds comes first. Outside metals each face has its own zero, its vacuum level, so a change of binding energy between faces includes that of their potentials, and spectra wouldn't show it as it stands. Members can differ in their site and coverage, and their own records have the known errors."], "members": [{"member": "bare monoclinic HfO₂(-111)", "note": "2p3/2 of Cl, bonded to 2 Hf of the surface; its sort is unchecked against measurements", "r²SCAN": 203.58, "HSE06": 203.58, "PBEsol": 203.64}, {"member": "hydroxylated monoclinic HfO₂(-111), with 2.3 terminal OH and 2.3 bridging OH per nm²", "note": "2p3/2 of Cl, bonded to Hf of the surface; its sort is unchecked against measurements", "r²SCAN": 202.88, "HSE06": 202.87, "PBEsol": 202.95}], "agreement": {"margin": 0.1, "all methods": {"on_each_member's_sign": {"agree": 2, "disagree": 0}, "on_each_pair's_order": {"agree": 1, "disagree": 0}}, "HSE06 against r²SCAN": {"on_each_member's_sign": {"agree": 2, "disagree": 0}, "on_each_pair's_order": {"agree": 1, "disagree": 0}, "mean_difference": -0.005, "mean_absolute_difference_as_percent_of_the_mean_size": 0.0, "mean_absolute_difference_in_changes_between_members_as_percent_of_their_mean_size": 1.4}, "PBEsol against r²SCAN": {"on_each_member's_sign": {"agree": 2, "disagree": 0}, "on_each_pair's_order": {"agree": 1, "disagree": 0}, "mean_difference": 0.065, "mean_absolute_difference_as_percent_of_the_mean_size": 0.0, "mean_absolute_difference_in_changes_between_members_as_percent_of_their_mean_size": 1.4}}}, {"quantity": "shift from free SiMeCl3's Cl bonded to Si, in eV", "methods_and_checks": ["Plane-wave PAW DFT in VASP 6.6.1, as the difference of total energies with and without a core hole, corrected on a surface for the hole's periodic images. Each functional takes the same structure, which r²SCAN+rVV10 in our DFT code relaxed, mostly from a learned potential's proposal. Each element's binding energies are tied to one measured line, so the functionals' agreement on their size shows little, and it's their changes between members that test them. The runs have a frozen core, and on our test molecules r²SCAN's 2p shifts of Al, Si, P and S were on average 6 to 7% larger than all-electron PySCF's, by up to 0.6 eV, and some metals' were off by as large a share or more. A small shift whose initial- and final-state parts nearly cancel can be off by a larger one. A member with unlike atoms of an element gives the sort that its note names. Unless the quantity names an element, that atom can be of another element from one member to the next, as the one that binds comes first. Outside metals each face has its own zero, its vacuum level, so a change of binding energy between faces includes that of their potentials, and spectra wouldn't show it as it stands. Members can differ in their site and coverage, and their own records have the known errors."], "members": [{"member": "bare monoclinic HfO₂(-111)", "note": "2p3/2 of Cl, bonded to 2 Hf of the surface; counted from free SiMeCl3's Cl bonded to Si; its sort is unchecked against measurements", "r²SCAN": -2.7, "HSE06": -2.7, "PBEsol": -2.62}, {"member": "hydroxylated monoclinic HfO₂(-111), with 2.3 terminal OH and 2.3 bridging OH per nm²", "note": "2p3/2 of Cl, bonded to Hf of the surface; counted from free SiMeCl3's Cl bonded to Si; its sort is unchecked against measurements", "r²SCAN": -3.4, "HSE06": -3.4, "PBEsol": -3.31}], "agreement": {"margin": 0.1, "all methods": {"on_each_member's_sign": {"agree": 2, "disagree": 0}, "on_each_pair's_order": {"agree": 1, "disagree": 0}}, "HSE06 against r²SCAN": {"on_each_member's_sign": {"agree": 2, "disagree": 0}, "on_each_pair's_order": {"agree": 1, "disagree": 0}, "mean_difference": 0.0, "mean_absolute_difference_as_percent_of_the_mean_size": 0.0, "mean_absolute_difference_in_changes_between_members_as_percent_of_their_mean_size": 0.0}, "PBEsol against r²SCAN": {"on_each_member's_sign": {"agree": 2, "disagree": 0}, "on_each_pair's_order": {"agree": 1, "disagree": 0}, "mean_difference": 0.085, "mean_absolute_difference_as_percent_of_the_mean_size": 2.8, "mean_absolute_difference_in_changes_between_members_as_percent_of_their_mean_size": 1.4}}}, {"quantity": "C 1s binding energy from the clean face's vacuum level, in eV", "methods_and_checks": ["Plane-wave PAW DFT in VASP 6.6.1, as the difference of total energies with and without a core hole, corrected on a surface for the hole's periodic images. Each functional takes the same structure, which r²SCAN+rVV10 in our DFT code relaxed, mostly from a learned potential's proposal. Each element's binding energies are tied to one measured line, so the functionals' agreement on their size shows little, and it's their changes between members that test them. The runs have a frozen core, and on our test molecules r²SCAN's 2p shifts of Al, Si, P and S were on average 6 to 7% larger than all-electron PySCF's, by up to 0.6 eV, and some metals' were off by as large a share or more. A small shift whose initial- and final-state parts nearly cancel can be off by a larger one. A member with unlike atoms of an element gives the sort that its note names. Unless the quantity names an element, that atom can be of another element from one member to the next, as the one that binds comes first. Outside metals each face has its own zero, its vacuum level, so a change of binding energy between faces includes that of their potentials, and spectra wouldn't show it as it stands. Members can differ in their site and coverage, and their own records have the known errors."], "members": [{"member": "bare monoclinic HfO₂(-111)", "note": "1s of C in CH3Cl2Si, bonded to 3 H and Si; its sort is unchecked against measurements", "r²SCAN": 290.14, "HSE06": 290.2, "PBEsol": 290.17}, {"member": "hydroxylated monoclinic HfO₂(-111), with 2.3 terminal OH and 2.3 bridging OH per nm²", "note": "1s of C in CH3Cl2Si, bonded to 3 H and Si; its sort is unchecked against measurements", "r²SCAN": 289.52, "HSE06": 289.57, "PBEsol": 289.57}], "agreement": {"margin": 0.1, "all methods": {"on_each_member's_sign": {"agree": 2, "disagree": 0}, "on_each_pair's_order": {"agree": 1, "disagree": 0}}, "HSE06 against r²SCAN": {"on_each_member's_sign": {"agree": 2, "disagree": 0}, "on_each_pair's_order": {"agree": 1, "disagree": 0}, "mean_difference": 0.055, "mean_absolute_difference_as_percent_of_the_mean_size": 0.0, "mean_absolute_difference_in_changes_between_members_as_percent_of_their_mean_size": 1.6}, "PBEsol against r²SCAN": {"on_each_member's_sign": {"agree": 2, "disagree": 0}, "on_each_pair's_order": {"agree": 1, "disagree": 0}, "mean_difference": 0.04, "mean_absolute_difference_as_percent_of_the_mean_size": 0.0, "mean_absolute_difference_in_changes_between_members_as_percent_of_their_mean_size": 3.2}}}, {"quantity": "shift from free SiMeCl3's C bonded to 3 H and Si, in eV", "methods_and_checks": ["Plane-wave PAW DFT in VASP 6.6.1, as the difference of total energies with and without a core hole, corrected on a surface for the hole's periodic images. Each functional takes the same structure, which r²SCAN+rVV10 in our DFT code relaxed, mostly from a learned potential's proposal. Each element's binding energies are tied to one measured line, so the functionals' agreement on their size shows little, and it's their changes between members that test them. The runs have a frozen core, and on our test molecules r²SCAN's 2p shifts of Al, Si, P and S were on average 6 to 7% larger than all-electron PySCF's, by up to 0.6 eV, and some metals' were off by as large a share or more. A small shift whose initial- and final-state parts nearly cancel can be off by a larger one. A member with unlike atoms of an element gives the sort that its note names. Unless the quantity names an element, that atom can be of another element from one member to the next, as the one that binds comes first. Outside metals each face has its own zero, its vacuum level, so a change of binding energy between faces includes that of their potentials, and spectra wouldn't show it as it stands. Members can differ in their site and coverage, and their own records have the known errors."], "members": [{"member": "bare monoclinic HfO₂(-111)", "note": "1s of C in CH3Cl2Si, bonded to 3 H and Si; counted from free SiMeCl3's C bonded to 3 H and Si; its sort is unchecked against measurements", "r²SCAN": -0.75, "HSE06": -0.73, "PBEsol": -0.76}, {"member": "hydroxylated monoclinic HfO₂(-111), with 2.3 terminal OH and 2.3 bridging OH per nm²", "note": "1s of C in CH3Cl2Si, bonded to 3 H and Si; counted from free SiMeCl3's C bonded to 3 H and Si; its sort is unchecked against measurements", "r²SCAN": -1.37, "HSE06": -1.36, "PBEsol": -1.36}], "agreement": {"margin": 0.1, "all methods": {"on_each_member's_sign": {"agree": 2, "disagree": 0}, "on_each_pair's_order": {"agree": 1, "disagree": 0}}, "HSE06 against r²SCAN": {"on_each_member's_sign": {"agree": 2, "disagree": 0}, "on_each_pair's_order": {"agree": 1, "disagree": 0}, "mean_difference": 0.015, "mean_absolute_difference_as_percent_of_the_mean_size": 1.4, "mean_absolute_difference_in_changes_between_members_as_percent_of_their_mean_size": 1.6}, "PBEsol against r²SCAN": {"on_each_member's_sign": {"agree": 2, "disagree": 0}, "on_each_pair's_order": {"agree": 1, "disagree": 0}, "mean_difference": 0.0, "mean_absolute_difference_as_percent_of_the_mean_size": 0.9, "mean_absolute_difference_in_changes_between_members_as_percent_of_their_mean_size": 3.2}}}, {"quantity": "shift from the substrate's own line, of a surface atom that the species has changed, in eV", "methods_and_checks": ["Plane-wave PAW DFT in VASP 6.6.1, as the difference of total energies with and without a core hole, corrected on a surface for the hole's periodic images. Each functional takes the same structure, which r²SCAN+rVV10 in our DFT code relaxed, mostly from a learned potential's proposal. Each element's binding energies are tied to one measured line, so the functionals' agreement on their size shows little, and it's their changes between members that test them. The runs have a frozen core, and on our test molecules r²SCAN's 2p shifts of Al, Si, P and S were on average 6 to 7% larger than all-electron PySCF's, by up to 0.6 eV, and some metals' were off by as large a share or more. A small shift whose initial- and final-state parts nearly cancel can be off by a larger one. A member with unlike atoms of an element gives the sort that its note names. Unless the quantity names an element, that atom can be of another element from one member to the next, as the one that binds comes first. Outside metals each face has its own zero, its vacuum level, so a change of binding energy between faces includes that of their potentials, and spectra wouldn't show it as it stands. Members can differ in their site and coverage, and their own records have the known errors."], "members": [{"member": "bare monoclinic HfO₂(-111)", "note": "4f7/2 of surface Hf bonded to 6 O, and to Cl of the species; its sort is unchecked against measurements", "r²SCAN": 0.14, "HSE06": 0.15, "PBEsol": 0.13}, {"member": "hydroxylated monoclinic HfO₂(-111), with 2.3 terminal OH and 2.3 bridging OH per nm²", "note": "4f7/2 of surface Hf bonded to 6 O, and to Cl of the species; its sort is unchecked against measurements", "r²SCAN": 0.09, "HSE06": 0.09, "PBEsol": 0.08}], "agreement": {"margin": 0.1, "all methods": {"on_each_member's_sign": {"agree": 1, "disagree": 0, "too_close_to_tell": 1}, "on_each_pair's_order": {"agree": 0, "disagree": 0, "too_close_to_tell": 1}}, "HSE06 against r²SCAN": {"on_each_member's_sign": {"agree": 1, "disagree": 0, "too_close_to_tell": 1}, "on_each_pair's_order": {"agree": 0, "disagree": 0, "too_close_to_tell": 1}, "mean_difference": 0.005, "mean_absolute_difference_as_percent_of_the_mean_size": 4.3, "mean_absolute_difference_in_changes_between_members_as_percent_of_their_mean_size": null}, "PBEsol against r²SCAN": {"on_each_member's_sign": {"agree": 1, "disagree": 0, "too_close_to_tell": 1}, "on_each_pair's_order": {"agree": 0, "disagree": 0, "too_close_to_tell": 1}, "mean_difference": -0.01, "mean_absolute_difference_as_percent_of_the_mean_size": 8.7, "mean_absolute_difference_in_changes_between_members_as_percent_of_their_mean_size": null}}}]}